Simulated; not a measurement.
{"molecule": "Pd(O2CH)2", "what": "How bis(formato)palladium ionises, takes up an electron and breaks into ions, in the gas", "formula": "C2H2O4Pd", "ligands": {"O2CH": "formato"}, "about": "Each species is calculated as one molecule in vacuum, in its lowest form found. Molecules are chosen to fill series, and some have never been made.", "series": ["The ions of M(O2CH)2, in the gas", "The ions of PdX2, in the gas", "Ions by the loss of O2CH from M(O2CH)2, in the gas", "Ions by the loss of X from PdX2, in the gas"], "method": {"program": "PySCF 2.15.1, with density fitting. Our own code converges most of its orbitals, by direct minimisation, moves the atoms, and does some of its sums in a faster order.", "structures": "Relaxed in ωB97X-D3(BJ) and def2-TZVP (def2-SVP on C and H past 12 atoms), with core potentials beyond Kr, and with diffuse s and p functions for an anion. Differences of its forces gave the harmonic vibrations. Hirshfeld's charges and spins rest on spherical, spin-restricted Hartree–Fock atoms in their ground configurations, with fractional fillings.", "search": "A neutral's shapes, conformers and spins were searched with the learned potential OrbMol-v2, and then with DFT. Each ion was relaxed in its likely spins, first in def2-SVP, from the neutral's structure, from forms that the potential proposed and, with up to 8 atoms, from stretched and bent ones. It's the lowest form that any start reached, even if its bonds changed. Other isomers weren't searched for, and may lie lower.", "energies": "Differences of single points on those structures, with all electrons and scalar relativity (X2C), in x2c-TZVPPall with diffuse s, p and d functions (on H, x2c-TZVPall with a diffuse s). Each electronic state is the lowest found in ωB97X-D3(BJ), and the other methods start from it. Open shells are unrestricted, and so is a singlet where that was found to lower it. The main method is ωB97M-V, whose VV10 term is added after convergence, and B2GP-PLYP is a double hybrid. Each species has the spin that is lowest in ωB97M-V, unless all three other functionals put another lower. PBE0, and r²SCAN more so, tend to spread a hole or an extra electron too widely, which makes such ions too stable. An anion counts only if it holds its electron, in ωB97M-V and at its own structure, since the energy of one that doesn't depends on the basis.", "CCSD(T)": "On BHandHLYP's determinant of the same state, in x2c-QZVPPall with diffuse s to f functions (on H, x2c-TZVPPall with diffuse s and p). The empty orbitals are cut to the natural ones with fillings over about 10⁻⁴, and MP2 adds the rest. The valence is correlated, with the outer core of groups 1 to 12 and the filled d shell of groups 13 and 14. It isn't extrapolated to a complete basis.", "shared_terms": "Every method's value includes the same spin–orbit shift, from two-component X2C with Boettger's screening, in a split-valence basis, with 30% exact and 70% non-collinear Slater exchange, whose spin part is scaled where a transition metal's spin would otherwise change. In tests that scaling itself lowered a state by up to 0.14 eV (2% of an ionisation energy), and which states had it isn't recorded. The shift can also miss much of a degenerate level's lowering, which matters most in small radicals of heavy metals. Adiabatic values and thresholds are for 0 K, with the same unscaled zero-point energies. Vertical ones have none. An affinity is positive where the anion lies below the neutral.", "neutrals_whose_search_was_refined_in_PBE0-D3(BJ)_in_dft": ["O2CH"]}, "checks_against_measurements": ["On 24 measured vertical ionisation energies of transition metals' compounds (d⁰ and d¹⁰ halides and oxides, metallocenes and two carbonyls), ωB97M-V is off by a mean of 0.22 eV (2.3%), which passes the limit of 5% that was set beforehand, as do its trends. It had no case like this one, so this counts as unchecked.", "On 23 measured adiabatic ionisation energies of transition metals' compounds (small oxides, carbonyls, Cp compounds and three monofluorides), ωB97M-V is off by a mean of 0.22 eV (2.9%), which passes the limit of 5% that was set beforehand, as do its trends. It had no case like this one, so this counts as unchecked.", "On 36 measured adiabatic electron affinities of transition metals' compounds (mostly oxides and carbonyls, with only two halides), ωB97M-V is off by a mean of 0.20 eV (9.8%), which passes the limit of 12% that was set beforehand, as do its trends. It had no case like this one, so this counts as unchecked.", "On 14 measured vertical detachment energies (two thirds of them of metal halides' closed-shell anions), ωB97M-V is off by a mean of 0.13 eV (2.7%), but that is too few to judge. It gave no value for 1 more. Its mean signed error is -2.0%, and its largest is 0.22 eV. Its differences between related molecules are 17% off, and 5 of the 5 that are clearly not zero have the right sign. The other methods' mean errors are PBE0-D3(BJ) 11.1% on 14, r²SCAN-D4 15.0% on 14, B2GP-PLYP-D3(BJ) 5.4% on 14, CCSD(T) 1.2% on 14.", "On 16 measured thresholds of dissociative ionisation (of halomethanes, three hydrides and three carbonyls), ωB97M-V is off by a mean of 0.25 eV (2.1%), which passes the limit of 3% that was set beforehand, as do its trends. It had no case like this one, so this counts as unchecked.", "Vertical affinities and the other thresholds have no check of their own."], "check_of_the_search": "120 of these molecules, of up to 25 atoms, were drawn at random and calculated again from other starts, with twice the search. Of 63 main-group ones, 59 kept their ionisation energies and adiabatic affinity within 0.05 eV (about 0.5% of an ionisation energy), and in 1 a value changed by over 0.2 eV or only one search found the ion. Of 57 with a transition metal, 54 kept their ionisation energies and adiabatic affinity within 0.05 eV (about 0.5% of an ionisation energy), and in none a value changed by over 0.2 eV or only one search found the ion.", "check_in_a_second_code": "Psi4 1.11 repeated ωB97M-V's single points for 56 small molecules drawn at random, from its own first guess and with no search for the electronic state. Of 99 adiabatic ionisation energies and affinities, 88 agree within 0.02 eV (about 0.2% of an ionisation energy, or 1% of an affinity), and 9 differ by over 0.1 eV. In 8 of those Psi4's total energies are the higher, as they would be if it stopped in a higher state. The median difference is 0.3 meV. ", "doubts": ["Some of these results are doubtful; see the notes after them."], "ionisation": {"vertical_ionisation_energy": {"eV": {"ωB97M-V": 10.26, "PBE0-D3(BJ)": 9.97, "r²SCAN-D4": 9.7, "B2GP-PLYP-D3(BJ)": 10.1, "CCSD(T)": 10.2}, "agreement": "They agree on its sign, and span 0.56 eV (5% of ωB97M-V's).", "of_which_eV": {"spin–orbit": -0.05}}, "adiabatic_ionisation_energy": {"eV": {"ωB97M-V": 10.16, "PBE0-D3(BJ)": 9.89, "r²SCAN-D4": 9.66, "B2GP-PLYP-D3(BJ)": 10.03, "CCSD(T)": 10.12}, "agreement": "They agree on its sign, and span 0.50 eV (5% of ωB97M-V's).", "of_which_eV": {"zero-point": 0.01, "spin–orbit": -0.06}}, "the_ion's_relaxation_from_the_neutral's_structure_in_ωB97M-V_eV": -0.09, "the_orbital_that_is_emptied_in_ωB97M-V": {"percent_on": {"Pd 4d": 74, "O 2p": 17}, "rms_radius_Å": 1.3, "without_that_electron_it_is_a": "doublet"}}, "attachment": {"vertical_electron_affinity": {"eV": {"ωB97M-V": 1.3, "PBE0-D3(BJ)": 1.27, "r²SCAN-D4": 1.16, "B2GP-PLYP-D3(BJ)": 1.42, "CCSD(T)": 1.35}, "agreement": "They agree on its sign, and span 0.26 eV (20% of ωB97M-V's).", "of_which_eV": {"spin–orbit": -0.02}}, "adiabatic_electron_affinity": {"eV": {"ωB97M-V": 2.6, "PBE0-D3(BJ)": 2.43, "r²SCAN-D4": 2.23, "B2GP-PLYP-D3(BJ)": 2.57, "CCSD(T)": 2.4}, "agreement": "They agree on its sign, and span 0.37 eV (14% of ωB97M-V's).", "of_which_eV": {"zero-point": 0.09, "spin–orbit": 0.0}}, "anion's_vertical_detachment_energy": {"eV": {"ωB97M-V": 3.77, "PBE0-D3(BJ)": 3.55, "r²SCAN-D4": 3.25, "B2GP-PLYP-D3(BJ)": 3.95, "CCSD(T)": 3.78}, "agreement": "They agree on its sign, and span 0.70 eV (19% of ωB97M-V's).", "of_which_eV": {"spin–orbit": -0.04}}, "the_ion's_relaxation_from_the_neutral's_structure_in_ωB97M-V_eV": -1.19, "the_extra_electron's_orbital_in_the_relaxed_anion_in_ωB97M-V": {"percent_on": {"Pd 4d": 66, "O 2p": 29}, "rms_radius_Å": 1.6, "note": "One of the two states is a broken-symmetry singlet, which can make this orbital too local.", "without_that_electron_it_is_a": "singlet"}}, "breaking": {"a_threshold_is": "The least energy that an electron has to bring, for two parts at rest in their lowest forms. An ion can appear later than that, since no barrier or rate of breaking is calculated, and attachment happens only at the molecule's resonances, which aren't calculated either. A negative threshold means that the step gives out energy. To break a bond into neutrals or an ion pair, an electron usually has to excite the molecule first, which can take several eV more than the energy given. Only the breaks that are listed were calculated, and another, such as one within a ligand or the loss of H2 or HX, may need less.", "breaks": [{"parts": [{"species": "Pd(O2CH)", "name": "(formato)palladium", "spins": {"Pd(O2CH)": "doublet", "Pd(O2CH)⁺": "singlet", "Pd(O2CH)⁻": "singlet"}, "in_ωB97M-V_eV": {"adiabatic ionisation energy": 9.14, "adiabatic electron affinity, to Pd(O2CH)⁻ (rearranged)": 1.49}, "notes": ["Pd(O2CH)⁻ has 1 stretched or broken Pd–O bond (3.22 Å).", "In the search's def2-SVP, the lowest form with the neutral's bonds is a singlet 0.1 eV higher, which may not be a minimum."]}, {"species": "O2CH", "name": "the neutral radical of the formato ligand", "spins": {"O2CH": "doublet", "O2CH⁺": "singlet", "O2CH⁻": "singlet"}, "in_ωB97M-V_eV": {"adiabatic ionisation energy, to O2CH⁺ (rearranged)": 7.45, "adiabatic electron affinity": 3.5}, "notes": ["O2CH⁺ has 1 stretched or broken C–H bond (1.91 Å) and 1 new O–H contact at a bonding distance (0.99 Å).", "In the search's def2-SVP, the lowest form with the neutral's bonds is a triplet 4.2 eV higher, which may not be a minimum."]}], "thresholds": [{"bond dissociation energy at 0 K": "Pd(O2CH)2 → Pd(O2CH) + O2CH", "eV": {"ωB97M-V": 3.27, "PBE0-D3(BJ)": 3.23, "r²SCAN-D4": 3.47, "B2GP-PLYP-D3(BJ)": 3.47, "CCSD(T)": 3.66}, "agreement": "They agree on its sign, and span 0.43 eV (13% of ωB97M-V's).", "of_which_eV": {"zero-point": -0.21, "spin–orbit": 0.0}}, {"dissociative ionisation": "e⁻ + Pd(O2CH)2 → Pd(O2CH)⁺ + O2CH + 2 e⁻", "eV": {"ωB97M-V": 12.4, "PBE0-D3(BJ)": 12.29, "r²SCAN-D4": 12.36, "B2GP-PLYP-D3(BJ)": 12.66, "CCSD(T)": 12.64}, "agreement": "They agree on its sign, and span 0.37 eV (3% of ωB97M-V's).", "of_which_eV": {"zero-point": -0.21, "spin–orbit": -0.02}, "dissociation_energy_of_Pd(O2CH)2⁺_into_these_in_ωB97M-V_eV": 2.24}, {"dissociative ionisation": "e⁻ + Pd(O2CH)2 → Pd(O2CH) + O2CH⁺ (rearranged) + 2 e⁻", "eV": {"ωB97M-V": 10.71, "PBE0-D3(BJ)": 10.88, "r²SCAN-D4": 11.27, "B2GP-PLYP-D3(BJ)": 10.82, "CCSD(T)": 11.08}, "agreement": "They agree on its sign, and span 0.56 eV (5% of ωB97M-V's).", "of_which_eV": {"zero-point": -0.11, "spin–orbit": 0.0}, "dissociation_energy_of_Pd(O2CH)2⁺_into_these_in_ωB97M-V_eV": 0.55}, {"dissociative attachment": "e⁻ + Pd(O2CH)2 → Pd(O2CH)⁻ (rearranged) + O2CH", "eV": {"ωB97M-V": 1.77, "PBE0-D3(BJ)": 1.78, "r²SCAN-D4": 2.03, "B2GP-PLYP-D3(BJ)": 1.78, "CCSD(T)": 2.11}, "agreement": "They agree on its sign, and span 0.34 eV (19% of ωB97M-V's).", "of_which_eV": {"zero-point": -0.24, "spin–orbit": 0.02}, "dissociation_energy_of_Pd(O2CH)2⁻_into_these_in_ωB97M-V_eV": 4.37}, {"dissociative attachment": "e⁻ + Pd(O2CH)2 → Pd(O2CH) + O2CH⁻", "eV": {"ωB97M-V": -0.23, "PBE0-D3(BJ)": -0.1, "r²SCAN-D4": 0.26, "B2GP-PLYP-D3(BJ)": -0.14, "CCSD(T)": 0.09}, "agreement": "They disagree on its sign, and span 0.49 eV (213% of ωB97M-V's).", "of_which_eV": {"zero-point": -0.15, "spin–orbit": 0.0}, "dissociation_energy_of_Pd(O2CH)2⁻_into_these_in_ωB97M-V_eV": 2.37}, {"ion pair": "e⁻ + Pd(O2CH)2 → Pd(O2CH)⁺ + O2CH⁻ + e⁻", "eV": {"ωB97M-V": 8.91, "PBE0-D3(BJ)": 8.96, "r²SCAN-D4": 9.15, "B2GP-PLYP-D3(BJ)": 9.05, "CCSD(T)": 9.06}, "agreement": "They agree on its sign, and span 0.24 eV (3% of ωB97M-V's).", "of_which_eV": {"zero-point": -0.14, "spin–orbit": -0.02}}]}], "notes": ["In ωB97M-V the lowest dissociative ionisation here is e⁻ + Pd(O2CH)2 → Pd(O2CH) + O2CH⁺ (rearranged) + 2 e⁻, at 10.71 eV. It's the lowest in the other methods too.", "Of the thresholds given, the lowest whose ion keeps its own bonds is e⁻ + Pd(O2CH)2 → Pd(O2CH)⁺ + O2CH + 2 e⁻, at 12.40 eV.", "In ωB97M-V the lowest dissociative attachment here is e⁻ + Pd(O2CH)2 → Pd(O2CH) + O2CH⁻, at -0.23 eV. It's the lowest in the other methods too."]}, "structures": [{"species": "Pd(O2CH)2", "spin": "singlet", "spins_relaxed": ["singlet", "triplet"], "starts_relaxed": {"by the learned potential": 38, "by DFT": 3}, "in_ωB97X-D3(BJ)": {"parts": [{"part": "Pd", "count": 1, "Hirshfeld_charge_e": 0.71}, {"part": "O2CH", "count": 2, "distances_Å": {"Pd–O": [2.045, 2.045]}, "Hirshfeld_charge_e": -0.35}], "angles_degrees": {"O–Pd–O": [64, 116, 180]}, "zero_point_energy_eV": 1.332, "atoms_Å": "Pd 0.000 0.000 0.000; O 0.620 1.260 -1.487; C 1.817 1.025 -1.153; O 2.022 0.232 -0.190; H 2.652 1.496 -1.684; O -0.619 -1.259 1.487; C -1.817 -1.027 1.152; O -2.022 -0.234 0.188; H -2.652 -1.499 1.681"}}, {"species": "Pd(O2CH)2⁺", "spin": "doublet", "⟨S²⟩_in_ωB97M-V": 0.75, "spins_relaxed": ["doublet", "quartet"], "starts_relaxed": {"by the learned potential": 28, "by DFT": 3}, "in_ωB97X-D3(BJ)": {"parts": [{"part": "Pd", "count": 1, "Hirshfeld_charge_e": 1.13, "Hirshfeld_spin": 0.87}, {"part": "O2CH", "count": 2, "distances_Å": {"Pd–O": [2.006, 2.007]}, "Hirshfeld_charge_e": -0.07, "Hirshfeld_spin": 0.06}], "angles_degrees": {"O–Pd–O": [64, 116, 180]}, "zero_point_energy_eV": 1.338, "atoms_Å": "Pd 0.000 0.000 0.000; O 0.712 0.027 -1.876; C 1.544 -0.891 -1.592; O 1.483 -1.295 -0.387; H 2.250 -1.298 -2.319; O -0.711 -0.026 1.876; C -1.543 0.893 1.592; O -1.482 1.296 0.387; H -2.248 1.302 2.320"}}, {"species": "Pd(O2CH)2⁻", "spin": "doublet", "⟨S²⟩_in_ωB97M-V": 0.75, "starts_relaxed": {"by the learned potential": 24, "by DFT": 2}, "in_ωB97X-D3(BJ)": {"parts": [{"part": "Pd", "count": 1, "Hirshfeld_charge_e": 0.46, "Hirshfeld_spin": 0.84}, {"part": "O2CH", "count": 2, "distances_Å": {"Pd–O": [2.315, 2.319]}, "Hirshfeld_charge_e": -0.73, "Hirshfeld_spin": 0.08}], "angles_degrees": {"O–Pd–O": [57, 123, 180]}, "zero_point_energy_eV": 1.238, "atoms_Å": "Pd 0.000 0.000 0.000; O 0.843 1.382 -1.661; C 2.000 1.117 -1.258; O 2.268 0.359 -0.296; H 2.851 1.591 -1.792; O -0.840 -1.381 1.660; C -1.999 -1.118 1.259; O -2.269 -0.360 0.298; H -2.848 -1.592 1.794"}}], "notes_on_the_results": {"doubts": ["ωB97M-V is 0.39 eV from CCSD(T) for Pd(O2CH)2 → Pd(O2CH) + O2CH (and over 0.35 eV for 1 more threshold), so the main value is unsure.", "In the reference determinant of CCSD(T), Pd(O2CH)⁺ is a mixture of spins (⟨S²⟩ is 0.40, against 0.00 for a pure singlet), which makes CCSD(T) and B2GP-PLYP-D3(BJ) less sure.", "In ωB97M-V, Pd(O2CH)2 at the anion's structure is a mixture of spins (⟨S²⟩ is 0.36, against 0.00 for a pure singlet), and no energy is corrected for that."]}, "run_times": ["search over shapes, conformers and spins, with the learned potential OrbMol-v2, 2 runs (5 to 9 atoms): 25 to 29 s each on 4 vCPUs (AMD EPYC).", "ωB97X-D3(BJ) relaxations of a neutral species, with its vibrations, and its single points in four functionals and with spin–orbit coupling, and its ions at that structure, its Hartree–Fock orbitals and its dipole in small fields, in PySCF (9 atoms): 811 s on 8 vCPUs (AMD EPYC).", "CCSD(T) in a quadruple-zeta basis, in PySCF, 6 runs (9 atoms): 450 to 6,031 s each on 32 vCPUs (AMD EPYC, Intel Xeon).", "search over the ions' shapes, conformers and spins, with the learned potential OrbMol-v2, 3 runs (4 to 9 atoms): 28 to 47 s each on 4 vCPUs (AMD EPYC).", "ωB97X-D3(BJ) relaxations of a cation, with its vibrations, and its single points in four functionals and with spin–orbit coupling, in PySCF (9 atoms): 974 s on 8 vCPUs (Intel Xeon).", "ωB97X-D3(BJ) relaxations of an anion, with its vibrations, and its single points in four functionals and with spin–orbit coupling, in PySCF (9 atoms): 1,516 s on 8 vCPUs (AMD EPYC).", "ωB97X-D3(BJ) relaxations of a neutral species, with its vibrations, and its single points in four functionals and with spin–orbit coupling, and its ions at that structure, its Hartree–Fock orbitals and its dipole in small fields, in PySCF, 2 runs (4 to 5 atoms): 156 to 824 s each on 4 vCPUs (AMD EPYC).", "CCSD(T) in a quadruple-zeta basis, in PySCF, 6 runs (5 atoms): 125 to 564 s each on 16 vCPUs (AMD EPYC).", "ωB97X-D3(BJ) relaxations of a cation, with its vibrations, and its single points in four functionals and with spin–orbit coupling, in PySCF, 2 runs (4 to 5 atoms): 100 to 682 s each on 4 vCPUs (AMD EPYC).", "ωB97X-D3(BJ) relaxations of an anion, with its vibrations, and its single points in four functionals and with spin–orbit coupling, in PySCF, 2 runs (4 to 5 atoms): 104 to 787 s each on 4 vCPUs (AMD EPYC).", "CCSD(T) in a quadruple-zeta basis, in PySCF, 3 runs (4 atoms): 13 to 82 s each on 4 vCPUs (AMD EPYC).", "a repeat of two charges' ωB97M-V single points, for the orbital between them, in PySCF (9 atoms): 161 s on 8 vCPUs (AMD EPYC)."]}